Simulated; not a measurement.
{"formula": "PbS3", "space_group": "P2_1/m", "property": "relaxed structure and formation energy", "method": {"name": "r²SCAN+rVV10", "program": "dft", "known_error": "On layered crystals in our tests, it missed measured formation enthalpies by 0.08 eV per atom and volumes by 1.9% on average. Its competing phases and elements may have used one too. Put on one zero, their energies agreed within 0.13 meV per atom in nine of ten, but about one magnetic run in fifty ended in another state."}, "notes": ["The values with spin–orbit coupling rest on a further run, with no atom moved. All the others leave it out. In our tests on four compounds of Pb, formation energies lay 0.12 eV per atom below measured enthalpies on average without the coupling, and 0.03 below with it.", "The hull is built from a list of measured and predicted phases of these elements, in the same method. Most of those were relaxed by a learned potential and then loosely by DFT, which in a few left the potential's cell as it was.", "Without spin–orbit coupling, which lowers free atoms of Tl, Pb, Bi and Po, the cohesive energy is too high.", "A label such as S1 counts that element's sites, in the structure's order.", "The formation energy is relative to fcc Pb and orthorhombic S₈.", "Our list of phases has no other structure of this formula, so none was compared.", "Without spin–orbit coupling, the gap in r²SCAN+rVV10 of a compound of Pb, Bi or Po can be far wider than the real one, as it is in PbTe and Bi₂Te₃."], "caution": "Some of these results are doubtful; see the notes after them.", "values": {"formation_energy_eV_per_atom": -0.252, "energy_above_hull_meV_per_atom": 84, "cohesive_energy_eV_per_atom": 3.33, "band_gap_eV": 0.36, "gap_is_direct": false, "least_direct_gap_eV": 0.45, "density_g_per_cm3": 4.95, "volume_Å3_per_atom": 25.42, "magnetic_order": "none", "formation_energy_with_spin_orbit_eV_per_atom": -0.205, "band_gap_with_spin_orbit_eV": 0.37, "least_direct_gap_with_spin_orbit_eV": 0.46, "dimensions_of_bonding": 2, "is_polar": false, "nearest_neighbours_Å": {"S–S": 1.9, "Pb–S": 2.69}, "neighbours": {"Pb": "4 S (2 at 2.69, 1 at 2.85 and 1 at 2.95 Å) [PbS₄, all to one side, with angles of 80, 81, 97 and 151°]", "S1": "1 S at 1.90 Å", "S2": "1 S at 1.90 Å", "S3": "4 Pb (2 at 2.69, 1 at 2.85 and 1 at 2.95 Å)"}, "lowest_mixture_of_other_formulas": [{"formula": "PbS", "space_group": "Fm-3m", "share_of_atoms": 0.5, "formation_energy_eV_per_atom": -0.671, "structure_is_from": "the Materials Project"}, {"formula": "S", "share_of_atoms": 0.5}], "energy_above_that_mixture_meV_per_atom": 84}, "structure": {"cell": {"a": 5.619, "b": 4.015, "c": 9.341, "beta": 105.21}, "sites": [["Pb", "2e", 0.1986, 0.25, 0.3607], ["S", "2e", 0.3483, 0.25, 0.861], ["S", "2e", 0.6947, 0.25, 0.9429], ["S", "2e", 0.7241, 0.25, 0.4414]], "relaxed_in": "r²SCAN+rVV10", "before_relaxation": {"source": "a calculated one from the Alexandria database", "space_group": "P2_1/m", "cell": {"a": 5.915, "b": 4.037, "c": 9.893, "beta": 93.05}, "sites": [["Pb", "2e", 0.2463, 0.25, 0.3897], ["S", "2e", 0.357, 0.25, 0.8884], ["S", "2e", 0.6759, 0.25, 0.9216], ["S", "2e", 0.7414, 0.25, 0.4266]]}}, "notes_on_the_results": {"notes": ["DFT took every step of the relaxation. Its relaxation looked for no distortion of lower symmetry, except any that an order of spins or orbitals brings. A separate calculation of its harmonic phonons, in the same method, gave an imaginary mode. That may mean that the crystal would distort at 0 K. These values are for the structure as given.", "With a gap as narrow as this crystal's, r²SCAN+rVV10 can put the wrong valley lowest, as it does in Ge.", "Through its 4 S, Pb shares edges with 4 Pb, and corners with 4 Pb (Pb–S–Pb 97 to 151°).", "The strongest bonds, judged by their lengths, form layers and separate S₂ groups, and the shortest contact between those is S–S at 2.77 Å. That joins two of one kind of part, and not parts of different kinds.", "Started from a learned potential's guess instead, DFT relaxes the crystal into another form, which isn't clearly lower.", "No moments survive from a start with parallel spins.", "The band gap is indirect, from Γ to a point near k = (0.2, 0, 0.05). At their nearest, the two edges' k-points lie 0.24 Å⁻¹ apart. The least direct gap lies at a point near k = (0.14, 0, 0.03). Here k is in the reciprocal axes of the conventional cell.", "Spin–orbit coupling changes the gap by at most a third, and on average narrows the direct gaps by under a third of the least one, so the bands are taken not to be inverted by it."]}, "run_times": {"relaxation_and_ground_state": ["The learned potential PET-MAD, first guess at the structure, which DFT may not use (8 atoms): 11 s on 4 vCPUs (Intel Xeon).", "r²SCAN+rVV10 single point, 3 runs (8 atoms): from 6 s (60 k-points) to 10 s (40 k-points, spin-polarised) on 4 vCPUs (AMD EPYC), summing to 25 s.", "r²SCAN+rVV10 relaxation, 5 runs (8 atoms): from 8 s (80 k-points, 5 steps) to 11 s (180 k-points, 6 steps) on 16 vCPUs (AMD EPYC), summing to 48 s.", "r²SCAN+rVV10 relaxation, 2 runs (8 atoms): 15 s (40 k-points, 11 steps) and 15 s (48 k-points, 8 steps) on 4 vCPUs (AMD EPYC).", "r²SCAN+rVV10 single point with band energies (8 atoms, 120 k-points, bands at 200 k-points): 6 s on 16 vCPUs (AMD EPYC).", "r²SCAN+rVV10 single point with band energies, 2 runs (8 atoms, 120 k-points): 8 s (bands at 22 k-points) and 11 s (bands at 27 k-points) on 4 vCPUs (AMD EPYC).", "r²SCAN+rVV10+SOC single point with band energies, 2 runs (8 atoms, 60 k-points): 6 s (bands at 14 k-points) and 8 s (with a search for the band edges over many further k-points) on 16 vCPUs (AMD EPYC).", "Together these used 24 vCPU-minutes."]}}